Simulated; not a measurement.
{"formula": "CsBi(SeO4)2", "space_group": "R-3", "property": "band gap", "method": {"name": "HSE06, without phonons or spin–orbit coupling, but for the values that name the coupling", "program": "dft", "known_error": "In our tests on 56 compounds of Tl, Pb or Bi, HSE06 without spin–orbit coupling missed the measured gap by 0.5 eV on average, and was usually too wide."}, "notes": ["HSE06's band edges were sought on its k-mesh, at points where the ground state's bands lie at or near their edges, and where its own levels pointed to a narrower gap. So a place that symmetry doesn't fix is usually taken from those bands, and is only rough.", "The change that spin–orbit coupling makes to the gap is from HSE06 made self-consistent with it.", "In our tests on 16 gaps under 4 eV, HSE06 with the coupling was 0.2 eV narrower than measured on average, and it can be 1 eV narrower in an ionic crystal.", "Coordinates of k are in the reciprocal axes of the conventional cell."], "structure": {"cell": {"a": 5.341, "c": 26.951}, "sites": [["Cs", "3a", 0, 0, 0], ["Bi", "3b", 0, 0, 0.5], ["Se", "6c", 0, 0, 0.24], ["O", "6c", 0, 0, 0.3], ["O", "18f", 0.0027, 0.2931, 0.2187]], "relaxed_in": "r²SCAN", "starting_structure": "a calculated one from the Alexandria database"}, "values": {"band_gap_eV": 4.83, "gap_type": "indirect", "valence_top_at": "near k = (0, 0.25, 0.5)", "conduction_bottom_at": "zone-boundary point k = (0, 0, 1.5)", "least_direct_gap_eV": 4.88, "least_direct_gap_at": "zone-boundary point k = (0, 0, 1.5)", "band_gap_with_spin_orbit_eV": 4.29, "least_direct_gap_with_spin_orbit_eV": 4.34}, "ground_state": {"method": "r²SCAN", "program": "dft", "energy_above_hull_meV_per_atom": 0, "band_gap_eV": 3.87, "band_gap_with_spin_orbit_eV": 3.42, "magnetic_order": "none"}, "run_times": {"this_property": ["HSE06 single point with band energies, 2 runs (12 atoms): 7 s (32 k-points, bands at 1 k-point) and 10 s (25 k-points, bands at 3 k-points) on 16 vCPUs (AMD EPYC).", "HSE06+SOC single point with band energies (12 atoms, 25 k-points, bands at 3 k-points): 92 s on 16 vCPUs (Intel Xeon).", "Together these used 29 vCPU-minutes."]}}